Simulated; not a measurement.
{"formula": "Hf3Pd2AuAl3", "space_group": "P-62m", "property": "Bader charges", "method": {"name": "r²SCAN, with Bader's analysis of the density", "program": "our DFT code", "known_error": "In our tests on over 100 crystals, our DFT code's and VASP's mean charges of an element differed by 0.01 e in the median, and by about 0.3 e at most, in perchlorates, where our DFT code's match a calculation with all the electrons."}, "notes": ["A Bader charge is not an oxidation state: in a salt it's usually smaller, and in an alloy it also counts how the atoms share the space.", "Our own script averages the atoms' charges, and gives any maximum of the density on a bond between two like atoms of a non-metal or metalloid to those atoms.", "Electrons between the atoms, as in an electride, count as an atom's unless the density has a maximum there.", "The values leave out spin–orbit coupling."], "values": {"mean_charges_e": {"Hf": 1.65, "Pd": -2.82, "Au": -3.39, "Al": 1.36}, "mean_basin_volumes_Å3": {"Hf": 14.6, "Pd": 27.5, "Au": 31.8, "Al": 9.4}}, "structure": {"cell": {"a": 6.802, "c": 3.967}, "sites": [["Hf", "3f", 0.4211, 0, 0], ["Pd", "2d", "1/3", "2/3", 0.5], ["Au", "1a", 0, 0, 0], ["Al", "3g", 0.7476, 0, 0.5]], "relaxed_in": "r²SCAN", "starting_structure": "a calculated one from the Open Quantum Materials Database"}, "ground_state": {"method": "r²SCAN", "program": "our DFT code", "energy_above_hull_meV_per_atom": 61, "magnetic_order": "none"}, "run_times": {"this_property": ["Our DFT code, r²SCAN single point with Bader charges (9 atoms, 832 k-points): 56 s on 4 vCPUs (Intel Xeon)."]}}